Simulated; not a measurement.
{"material": "amorphous SiO₂/largely crystalline HfO₂ with an oxide layer of 75% Pb and 25% Th", "family": "dipole layers between amorphous silica and largely crystalline hafnia", "design": {"dopant": "Pb", "codopant": "Th", "share": 25}, "added_cations_1e14_per_cm2": {"Pb": 5.44, "Th": 1.81}, "method": "Learned potentials made this structure. NEP89 quenched the two films, and PET-MAD relaxed them, and then, with every mass set to 25 u, melted the middle of the stack at 5000 K, held it at 3200 K for 4.5 ps, cooled it to 1400 K in 9 ps and then to 100 K, and relaxed it. r²SCAN at 500 eV (PAW, Γ point, dipole correction) then relaxed it for up to 12 steps, towards 0.12 eV/Å. Atoms tagged 0 stayed where the potentials put them, and those tagged 2 moved as one body. The undoped stacks' and crystalline oxides' values were calculated beforehand in the DFT code, with the same PAW files. A threshold shift is the vacuum step of a blank, which is the same stack with a layer of HfO₂, less this stack's.", "check_against_measurements": "This method missed its check: for six elements, differences between mean shifts were 0.32 V off, where 0.25 was allowed and predicting no change gives 0.44. That supports a large change's direction, and not its size. The other quantities are unchecked. No measured shift was compared for Pb. No measured shift was compared for Th.", "limits": "There is no silicon channel, gate metal or fixed charge, and the layer was put at the interface by hand. The potentials have no explicit long-range electrostatics. PET-MAD's energies favour large dipoles more than r²SCAN's do, so it probably exaggerates differences between layers. The slab's free faces can set its gap. The melt's height is fixed by an assumed volume for each oxide, which the added thickness mostly repeats.", "note": "This is one small glass. Its step scatters from glass to glass by 0.6 to 1.2 V, depending on the layer, so only the mean of many is a prediction. A state's shares are as the DFT code divides it among the atoms, and another division would give other shares.", "zero_of_the_shifts": "The blank only adds HfO₂ to HfO₂, which should shift nothing, yet its vacuum step lies 0.26 ± 0.05 V from that of the stack with no layer, for an unknown cause. So the zero of these shifts is unsure by about that much, and those from the blank were mostly more negative than the measured ones.", "threshold_shift_of_all_cells_V": {"mean": -0.705, "standard_error": 0.078, "cells": 128, "mean_from_the_stack_with_no_layer": -0.44}, "r2SCAN": {"vacuum_step_hafnia_less_silica_eV": -0.163, "slab_gap_eV": 2.714, "highest_filled_state_shares": {"Si": 0.0, "O": 0.81, "Hf": 0.02, "Pb": 0.16, "Th": 0.01}, "lowest_empty_state_shares": {"Si": 0.02, "O": 0.32, "Hf": 0.01, "Pb": 0.65, "Th": 0.01}, "threshold_shift_V": -1.453, "largest_force_left_eV_per_angstrom": 0.091, "dopants": {"Pb": {"effective_coordination_number": 3.03, "oxygen_bond_angstrom": 2.277, "share_of_its_oxygens_on_Si": 0.56, "share_of_its_oxygens_on_Hf": 0.5}, "Th": {"effective_coordination_number": 6.83, "oxygen_bond_angstrom": 2.405, "share_of_its_oxygens_on_Si": 0.27, "share_of_its_oxygens_on_Hf": 0.8}}, "Si_O_Si_bridges": 42, "oxygens_on_one_Si": 12, "O_O_bonds": 0}, "structure_from_the_learned_potentials": {"cell_angstrom": [10.5, 10.5, 29.0], "elements": "Si O Si O O O O O O Si O O O O Si Si O Si O Si O O O O Si O Si Si O O Si O O Si Si Si O O O Si O Si O O O Si Si Si Si O O O O O O O O O O O Si Si O O Si O O Si O O O O Hf O O O O O O O O O O O Hf Hf Hf O Hf O O O O O Hf Hf O O Hf O Hf O O O Hf O O O O Hf Hf O O Hf O O O O Hf Hf O O Hf Hf O O Hf O O Hf O O O Hf Hf O O O Hf O Hf O Hf O Pb Th O Pb Pb O Pb Pb O O O Th O O O O O Pb", "tags": "111010101100101011100001100001100000100110101101111001101110001000011100111121222112111212221112212122221211222122212111211211122111122112212222111111111111111111", "positions_angstrom": [[6.492, 9.278, 10.716], [10.369, 3.958, 10.427], [2.306, 0.101, 9.585], [9.895, 1.526, 5.95], [6.389, 5.095, 14.862], [2.95, 8.216, 5.228], [6.089, 10.289, 11.884], [3.954, 6.67, 8.653], [2.047, 3.533, 18.761], [10.233, 0.437, 11.34], [7.539, 0.433, 5.182], [5.524, 9.154, 5.153], [1.033, 7.932, 12.106], [8.316, 4.594, 7.594], [8.587, 2.508, 16.817], [4.426, 3.384, 8.476], [1.328, 5.277, 12.319], [7.265, 4.438, 8.788], [7.477, 10.096, 9.7], [0.412, 2.685, 6.493], [1.203, 8.597, 7.139], [1.874, 0.763, 8.117], [1.94, 2.366, 6.077], [7.261, 5.717, 9.789], [7.76, 6.463, 11.145], [10.326, 4.081, 5.928], [7.068, 9.426, 5.623], [8.041, 10.284, 8.223], [0.317, 2.795, 8.122], [5.274, 8.657, 9.855], [1.302, 4.578, 10.832], [9.375, 7.399, 7.173], [2.1, 6.208, 6.722], [9.219, 7.242, 5.556], [4.06, 9.236, 5.882], [2.875, 1.327, 6.927], [9.61, 1.388, 10.154], [3.12, 4.274, 8.147], [8.546, 5.795, 5.231], [7.428, 6.0, 14.0], [7.209, 3.388, 17.012], [1.636, 7.568, 5.949], [10.193, 1.121, 12.762], [5.764, 4.244, 8.123], [8.082, 3.22, 9.534], [3.651, 2.387, 11.057], [8.265, 1.59, 6.058], [4.089, 8.296, 8.872], [10.304, 8.064, 11.069], [4.733, 3.117, 10.046], [7.124, 7.93, 11.315], [0.289, 7.352, 5.023], [3.415, 0.221, 5.884], [9.511, 9.463, 11.396], [2.781, 9.041, 9.481], [9.588, 9.929, 7.887], [7.254, 5.592, 12.414], [4.406, 2.255, 12.453], [2.32, 3.302, 10.957], [7.849, 1.303, 7.637], [10.303, 8.498, 7.937], [2.657, 5.803, 8.197], [1.733, 5.67, 9.622], [7.112, 9.356, 7.255], [8.732, 4.411, 6.05], [4.313, 8.902, 7.434], [8.168, 8.371, 5.022], [9.728, 2.838, 9.44], [1.188, 0.106, 10.713], [0.099, 8.074, 9.457], [4.19, 2.051, 7.573], [7.878, 3.098, 5.557], [7.538, 9.546, 18.274], [9.032, 5.945, 14.277], [0.765, 5.153, 16.001], [7.481, 5.696, 20.376], [0.762, 4.131, 23.977], [2.978, 0.581, 18.061], [4.263, 4.131, 23.977], [0.763, 9.38, 23.978], [9.515, 1.722, 21.968], [4.296, 0.57, 20.396], [0.73, 5.847, 20.217], [7.763, 9.379, 23.977], [10.321, 8.891, 16.829], [3.922, 4.63, 18.563], [5.926, 7.07, 19.777], [4.264, 9.38, 23.978], [2.322, 7.319, 19.899], [6.014, 9.697, 22.158], [6.012, 1.724, 21.968], [9.514, 9.696, 22.157], [9.245, 5.865, 18.437], [8.34, 8.898, 16.504], [0.505, 6.132, 14.341], [2.512, 8.229, 23.548], [4.26, 6.94, 23.915], [4.204, 5.811, 20.296], [9.514, 2.98, 23.55], [3.12, 8.348, 16.759], [4.264, 5.565, 22.447], [7.765, 4.13, 23.978], [7.766, 6.938, 23.918], [4.265, 1.69, 23.925], [9.75, 7.541, 19.836], [2.513, 4.449, 22.159], [2.566, 6.059, 18.237], [0.866, 8.498, 20.455], [9.514, 4.444, 22.155], [6.014, 2.979, 23.551], [9.514, 8.229, 23.549], [0.483, 7.894, 15.136], [0.763, 6.938, 23.922], [4.265, 0.318, 22.452], [2.508, 6.975, 21.964], [4.229, 4.655, 16.557], [0.764, 1.689, 23.924], [0.545, 7.438, 18.094], [7.721, 4.615, 18.708], [4.266, 9.57, 17.881], [2.515, 1.727, 21.97], [7.708, 8.167, 19.78], [0.683, 5.205, 18.028], [2.513, 2.981, 23.552], [0.663, 10.465, 16.034], [0.987, 0.856, 20.248], [2.733, 1.705, 19.636], [6.015, 4.447, 22.16], [6.014, 6.973, 21.966], [6.02, 1.582, 19.869], [8.418, 1.057, 17.554], [4.574, 2.897, 19.333], [7.601, 2.928, 19.775], [7.765, 0.315, 22.45], [0.763, 5.566, 22.448], [5.168, 9.312, 15.748], [3.073, 6.909, 14.282], [7.763, 1.688, 23.92], [0.765, 0.317, 22.451], [5.915, 5.558, 18.339], [7.766, 5.564, 22.448], [9.517, 6.972, 21.966], [6.013, 8.23, 23.548], [2.514, 9.701, 22.161], [0.563, 1.866, 14.662], [9.546, 1.463, 19.56], [9.595, 9.527, 18.729], [3.007, 6.951, 12.028], [6.576, 1.929, 11.949], [9.03, 2.383, 15.304], [7.067, 9.621, 14.651], [5.499, 3.187, 15.519], [9.351, 6.741, 11.249], [4.05, 8.371, 19.556], [5.92, 0.338, 18.234], [4.799, 6.922, 15.852], [3.481, 0.973, 10.265], [7.679, 0.339, 20.255], [9.603, 3.328, 17.894], [5.964, 8.15, 17.939], [6.7, 7.434, 14.357], [2.41, 9.288, 14.81]]}, "structure_after_r2SCAN": {"cell_angstrom": [10.5, 10.5, 29.0], "elements": "Si O Si O O O O O O Si O O O O Si Si O Si O Si O O O O Si O Si Si O O Si O O Si Si Si O O O Si O Si O O O Si Si Si Si O O O O O O O O O O O Si Si O O Si O O Si O O O O Hf O O O O O O O O O O O Hf Hf Hf O Hf O O O O O Hf Hf O O Hf O Hf O O O Hf O O O O Hf Hf O O Hf O O O O Hf Hf O O Hf Hf O O Hf O O Hf O O O Hf Hf O O O Hf O Hf O Hf O Pb Th O Pb Pb O Pb Pb O O O Th O O O O O Pb", "tags": "111010101100101011100001100001100000100110101101111001101110001000011100111121222112111212221112212122221211222122212111211211122111122112212222111111111111111111", "positions_angstrom": [[6.462, 9.304, 10.695], [10.342, 3.924, 10.404], [2.3, 0.092, 9.581], [9.895, 1.526, 5.95], [6.292, 5.075, 14.736], [2.95, 8.216, 5.228], [6.049, 10.347, 11.823], [3.954, 6.67, 8.653], [1.801, 3.444, 18.368], [10.191, 0.422, 11.268], [7.539, 0.433, 5.182], [5.524, 9.154, 5.153], [0.961, 7.846, 12.072], [8.316, 4.594, 7.594], [8.317, 2.4, 16.411], [4.426, 3.384, 8.476], [1.295, 5.24, 12.228], [7.254, 4.451, 8.778], [7.463, 10.098, 9.684], [0.412, 2.685, 6.493], [1.203, 8.597, 7.139], [1.874, 0.763, 8.117], [1.94, 2.366, 6.077], [7.223, 5.782, 9.694], [7.688, 6.478, 11.083], [10.326, 4.081, 5.928], [7.068, 9.426, 5.623], [8.041, 10.284, 8.223], [0.317, 2.795, 8.122], [5.254, 8.674, 9.839], [1.283, 4.543, 10.762], [9.375, 7.399, 7.173], [2.1, 6.208, 6.722], [9.219, 7.242, 5.556], [4.06, 9.236, 5.882], [2.875, 1.327, 6.927], [9.565, 1.347, 10.06], [3.12, 4.274, 8.147], [8.546, 5.795, 5.231], [7.274, 6.018, 13.867], [6.916, 3.205, 16.676], [1.636, 7.568, 5.949], [10.131, 1.162, 12.647], [5.764, 4.244, 8.123], [8.053, 3.235, 9.539], [3.646, 2.379, 11.035], [8.265, 1.59, 6.058], [4.074, 8.293, 8.869], [10.25, 8.037, 11.035], [4.74, 3.094, 10.033], [7.098, 7.96, 11.297], [0.289, 7.352, 5.023], [3.415, 0.221, 5.884], [9.483, 9.445, 11.35], [2.759, 9.03, 9.463], [9.588, 9.929, 7.887], [7.116, 5.561, 12.279], [4.392, 2.302, 12.433], [2.308, 3.273, 10.867], [7.849, 1.303, 7.637], [10.303, 8.498, 7.937], [2.657, 5.803, 8.197], [1.692, 5.655, 9.568], [7.112, 9.356, 7.255], [8.732, 4.411, 6.05], [4.313, 8.902, 7.434], [8.168, 8.371, 5.022], [9.695, 2.823, 9.414], [1.155, 0.084, 10.673], [0.1, 8.056, 9.44], [4.19, 2.051, 7.573], [7.878, 3.098, 5.557], [7.344, 9.47, 17.933], [8.88, 6.052, 14.087], [0.602, 5.087, 15.636], [7.235, 5.565, 19.933], [0.549, 3.998, 23.535], [2.771, 0.595, 17.607], [4.051, 3.999, 23.535], [0.55, 9.248, 23.536], [9.302, 1.589, 21.526], [4.092, 0.431, 19.912], [0.529, 5.73, 19.796], [7.551, 9.247, 23.535], [10.143, 8.88, 16.529], [3.682, 4.518, 18.151], [5.699, 6.976, 19.376], [4.052, 9.247, 23.535], [2.112, 7.226, 19.471], [5.802, 9.564, 21.716], [5.799, 1.591, 21.526], [9.302, 9.564, 21.715], [9.023, 5.776, 18.033], [8.174, 8.796, 16.186], [0.395, 6.181, 14.06], [2.3, 8.097, 23.106], [4.048, 6.807, 23.473], [3.998, 5.683, 19.866], [9.302, 2.848, 23.108], [2.893, 8.336, 16.548], [4.051, 5.432, 22.005], [7.553, 3.998, 23.536], [7.553, 6.806, 23.476], [4.052, 1.557, 23.482], [9.537, 7.455, 19.452], [2.301, 4.316, 21.717], [2.364, 5.969, 17.807], [0.663, 8.387, 20.071], [9.302, 4.312, 21.713], [5.801, 2.847, 23.109], [9.302, 8.096, 23.106], [0.382, 7.932, 14.878], [0.551, 6.806, 23.479], [4.052, 0.185, 22.01], [2.295, 6.843, 21.522], [3.967, 4.528, 16.154], [0.552, 1.557, 23.481], [0.34, 7.356, 17.733], [7.482, 4.546, 18.252], [4.067, 9.581, 17.616], [2.303, 1.595, 21.527], [7.493, 8.065, 19.409], [0.465, 5.12, 17.652], [2.301, 2.849, 23.11], [0.487, 10.493, 15.794], [0.782, 0.751, 19.805], [2.517, 1.631, 19.234], [5.802, 4.315, 21.717], [5.802, 6.84, 21.524], [5.818, 1.532, 19.443], [8.249, 0.936, 17.126], [4.341, 2.823, 18.985], [7.401, 2.86, 19.35], [7.552, 0.182, 22.008], [0.551, 5.434, 22.006], [4.871, 9.321, 15.458], [2.888, 6.836, 14.11], [7.551, 1.556, 23.478], [0.553, 0.184, 22.009], [5.67, 5.52, 17.865], [7.553, 5.431, 22.006], [9.304, 6.84, 21.524], [5.801, 8.097, 23.105], [2.302, 9.568, 21.718], [0.394, 1.953, 14.555], [9.344, 1.413, 19.141], [9.393, 9.461, 18.411], [2.983, 6.933, 11.937], [6.619, 1.978, 11.967], [8.741, 2.338, 14.885], [6.814, 9.625, 14.439], [5.252, 3.135, 15.108], [9.285, 6.723, 11.179], [3.868, 8.256, 19.227], [5.756, 0.302, 17.81], [4.596, 6.88, 15.674], [3.476, 0.947, 10.278], [7.469, 0.266, 19.824], [9.365, 3.239, 17.44], [5.748, 8.11, 17.572], [6.452, 7.422, 14.146], [2.266, 9.362, 14.613]]}, "run_times": ["melt and quench of 2 cells with the learned potential PET-MAD, 64 runs (162 atoms): 2,107 to 6,017 s each on 4 vCPUs (AMD EPYC, Intel Xeon).", "r²SCAN relaxation, 128 runs (162 atoms): 150 to 1,161 s each on 16 vCPUs (AMD EPYC, Intel Xeon).", "HSE06 single point, 4 runs (162 atoms): 513 to 1,019 s each on 16 vCPUs (AMD EPYC, Intel Xeon)."]}